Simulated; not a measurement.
{"formula": "AgCu2TaSe4", "space_group": "P-42m", "property": "self-trapping of a carrier as a small polaron", "of": {"carrier": "hole"}, "method": {"name": "r²SCAN+rVV10 supercell at one k-point, searched from several distortions in PBEsol, with the carrier's self-interaction avoided by taking its energy from an orbital of the distorted, neutral cell and its forces from a run with a twentieth of it", "program": "VASP 6.6.1, with our DFT code for the permittivities", "known_error": "In 34 cases in oxides and halides, of which only three were free holes, it agreed with measurement on whether a carrier traps itself."}, "notes": ["A starting distortion around a single atom was calculated for Se and Cu, and for no other element.", "The values leave out spin–orbit coupling.", "The remaining notes are on the crystal's structure and ground state.", "r²SCAN+rVV10 puts Cu's and Ag's filled d levels too high, so such a compound's gap is typically 0.6 to 1.1 eV too narrow, and can close."], "structure": {"cell": {"a": 5.651, "c": 6.056}, "sites": [["Ag", "1a", 0, 0, 0], ["Cu", "2f", 0.5, 0, 0.5], ["Ta", "1c", 0, 0, 0.5], ["Se", "4n", 0.2555, 0.2555, 0.2748]], "relaxed_in": "r²SCAN+rVV10", "starting_structure": "a calculated one, made by putting other elements into a structure from the Materials Project or the Crystallography Open Database and relaxing it with the learned potential PET-OMat"}, "values": {"trapping_energy_eV": 0.0}, "ground_state": {"method": "r²SCAN+rVV10", "program": "our DFT code", "energy_above_hull_meV_per_atom": 0, "magnetic_order": "none"}, "notes_on_the_results": {"notes": ["The supercell has 48 atoms, and its images lie 10.0 Å apart. In that cell, at one mean-value k-point, away from Γ, VASP relaxed four starting distortions with PBEsol, in which none bound the hole, and then the likeliest of them with r²SCAN+rVV10. In r²SCAN+rVV10, at that k-point, the undistorted cell's highest filled orbital is 48% on Se, 36% on Cu and 16% on Ag, counting only what lies within spheres about the atoms.", "No self-trapped hole was found. From the likeliest starting structure it spread too far to count as localised in both functionals, even when the forces that it exerts on the atoms were artificially increased. So the trapping energy is given as 0. A large polaron, wider than the cell, isn't ruled out."]}, "run_times": {"this_property": ["Our DFT code, r²SCAN single point, 2 runs (8 atoms): 6 s (48 k-points) and 15 s (192 k-points) on 4 vCPUs (AMD EPYC).", "Our DFT code, r²SCAN single point with band energies, 2 runs (8 atoms, 48 k-points): 6 s (bands at 13 k-points) and 16 s (bands at 41 k-points) on 4 vCPUs (AMD EPYC).", "Our DFT code, r²SCAN DFPT Γ-point phonons, permittivity and Born charges with their ground state (8 atoms, 5×5×5 k-mesh, further k-points of its own for the field's response): 52 s on 16 vCPUs (Intel Xeon)."]}}